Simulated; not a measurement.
{"material": "amorphous Hf₆₄Si₃₀Ti₆ oxide", "nominal_atomic_percent": {"Hf": 21.33, "O": 66.67, "Si": 10.0, "Ti": 2.0}, "how_its_cells_were_made": "The learned potential PET-MAD-S 1.6 cooled 6 melts of about 100 atoms (starting temperature 4200 to 4400 K) at 92 to 97 K/ps, with its pressure corrected to DFT's, to 45% of their starting temperature, and then to 300 K in a few ps. VASP, in r²SCAN+rVV10 without spin, then relaxed each glass's atoms and volume at 0 K. Springs kept the hot anions from pairing. So fast a quench leaves more disorder than a real glass has, and the composition may really crystallise or unmix.", "cell": "Number 2 of 6. One cell's values scatter about the glass's.", "atoms_in_the_cell": {"Hf": 21, "O": 66, "Si": 10, "Ti": 2}, "structure": {"method": "A learned potential's quench, last relaxed in r²SCAN+rVV10 by our DFT code.", "cubic_cell_side_angstrom": 10.763, "positions_angstrom": {"Hf": [[2.49, 2.81, 6.19], [10.33, 9.86, 3.22], [7.57, 5.64, 10.03], [8.23, 1.94, 3.36], [7.97, 5.79, 6.87], [4.5, 6.58, 4.2], [3.24, 10.51, 10.75], [9.04, 7.88, 1.24], [8.67, 5.3, 3.52], [3.32, 7.06, 7.05], [6.4, 10.21, 1.63], [0.61, 2.62, 3.64], [0.19, 7.72, 7.38], [2.2, 7.55, 1.99], [6.19, 8.55, 7.45], [5.99, 5.1, 1.86], [5.21, 0.84, 6.12], [10.59, 0.86, 0.46], [3.97, 6.82, 10.16], [5.96, 3.81, 4.81], [7.67, 9.06, 4.62]], "O": [[0.87, 7.37, 9.17], [4.51, 4.41, 3.4], [0.28, 2.3, 9.98], [7.59, 7.57, 5.99], [6.41, 6.0, 3.86], [1.78, 1.65, 4.81], [7.06, 6.83, 8.43], [8.94, 8.07, 3.25], [1.43, 6.74, 5.96], [7.3, 1.54, 9.9], [0.37, 4.85, 9.87], [7.69, 4.24, 8.54], [9.54, 8.96, 7.79], [5.79, 6.13, 10.74], [4.36, 1.53, 10.1], [9.62, 9.86, 5.23], [3.14, 5.91, 8.64], [1.45, 3.36, 7.8], [7.33, 9.86, 8.71], [3.11, 0.93, 6.95], [7.37, 8.73, 0.81], [3.08, 8.44, 0.37], [4.91, 7.81, 5.95], [4.42, 2.75, 5.67], [6.06, 4.54, 6.76], [6.62, 1.5, 1.68], [9.72, 1.67, 5.01], [6.11, 1.99, 7.7], [9.97, 9.64, 1.28], [4.21, 10.67, 4.69], [8.89, 0.67, 7.32], [8.06, 10.63, 3.15], [1.8, 3.43, 2.25], [8.05, 4.59, 5.27], [1.73, 0.41, 0.93], [7.12, 3.73, 3.0], [5.06, 10.37, 7.8], [5.95, 9.07, 3.41], [9.68, 10.67, 9.77], [5.09, 3.87, 9.15], [1.07, 8.72, 3.09], [2.53, 5.82, 0.69], [4.59, 7.95, 8.58], [9.83, 6.12, 7.27], [6.68, 10.09, 5.96], [2.21, 10.5, 9.07], [4.39, 6.47, 2.08], [6.71, 1.92, 4.79], [2.6, 3.46, 10.12], [2.09, 8.91, 7.05], [7.97, 5.99, 1.62], [7.13, 3.88, 0.38], [9.61, 3.58, 3.23], [4.5, 3.79, 0.95], [9.29, 6.69, 10.19], [0.62, 0.28, 6.84], [1.26, 4.15, 5.04], [0.34, 7.01, 1.02], [5.43, 10.16, 10.57], [4.33, 10.35, 2.04], [8.95, 2.03, 1.17], [3.48, 8.31, 3.59], [10.62, 1.02, 2.67], [10.42, 6.02, 4.14], [2.23, 5.99, 3.45], [3.71, 5.57, 5.72]], "Si": [[9.94, 0.5, 6.11], [1.13, 5.73, 4.71], [2.06, 10.53, 7.47], [4.14, 3.12, 10.24], [7.5, 2.3, 0.53], [1.15, 3.49, 9.38], [4.37, 9.66, 3.51], [8.89, 10.27, 8.47], [6.24, 3.56, 8.05], [0.18, 6.39, 10.26]], "Ti": [[5.96, 0.46, 9.19], [3.06, 4.62, 2.02]]}}, "density": {"method": "The volume that VASP's r²SCAN+rVV10 gave after the learned potential's quench.", "known_error": "It was 4% from the measured density (root mean square) in 45 oxide glasses and dense films.", "g_per_cm3": 6.9}, "thermal_conductivity": {"method": "Calculated by the harmonic theory of Allen and Feldman, in r²SCAN+rVV10 without spin, by our plane-wave PAW DFT code. That relaxed the cell's atoms again at its volume, to 0.003 eV/Å, and found its force constants by perturbation theory, at 500 eV and Γ. They were interpolated to 4×4×4 wavevectors, with the long-ranged forces of the Born charges. A mode's diffusivity sums its couplings to the others by the heat flux, and we gave that sum's delta function a Gaussian's standard deviation of 1.3 meV, which is four spacings of the lower half of the modes. The modes have Bose–Einstein statistics, and the structure is frozen at every temperature. Anharmonicity, the long free paths of sound waves, any electrons' heat and a film's interfaces are left out.", "known_error": "It usually reads low, and it failed its check on films. For about 55 bulk oxide glasses at room temperature, it gave a median 0.8 of the measured value, and 0.65 to 1.1 for eight in ten. About a quarter of those were measured as diffusivities, which we multiplied by our own heat capacities. For 19 oxide and nitride films the median was 0.8 too, but that range was 0.5 to 1.6, and it predicted the changes between one laboratory's films no better than assuming none. In–Zn and In–Ga–Zn oxides read 0.45 to 0.75, and no oxide of Hf or Zr could be checked. Other temperatures are nearly unchecked, and the cold values can be much lower still, as Si₃N₄'s was at 100 K.", "at_300_k_w_per_m_k": 0.686, "along_x_y_and_z_at_300_k_w_per_m_k": [0.709, 0.653, 0.696], "by_temperature_w_per_m_k": {"100 K": 0.336, "150 K": 0.465, "200 K": 0.562, "250 K": 0.633, "300 K": 0.686, "400 K": 0.755, "500 K": 0.796, "600 K": 0.821}}, "dielectric_response": {"method": "Perturbation theory in r²SCAN+rVV10 by our DFT code, on a shifted 2×2×2 mesh, with the ions' part from the harmonic modes at Γ. One soft mode can dominate that part in a cell.", "known_error": "These weren't themselves checked against measurements. In 356 oxide cells both constants were a median 2% above those of a method in VASP, whose static constant erred by about 25% against measured oxides. That one was 1.6 to 1.8 times too high for five of nine films with much La or Zr, and only 0.4 to 0.6 of the four highest measured constants, those of Nb₂O₅, SrTa₂O₆, LaLuO₃ and a bismuth borate.", "electronic_dielectric_constant": 3.7, "static_dielectric_constant": 12.8, "mean_born_charges_e": {"Hf": 4.81, "O": -2.23, "Si": 3.68, "Ti": 4.6}}, "run_times": ["r²SCAN+rVV10 relaxation, perturbation theory with a field and Allen–Feldman sums in our DFT code (99 atoms): 742 s on 16 vCPUs (AMD EPYC)."]}